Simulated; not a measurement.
{"step": "Co(iPr-amd)2* → Co(CH3CH(CH3)NC(CH2)NCH(CH3)CH3)(iPr-amd)* + H*", "covered_by": "Cl*, 8 in the cell, or 5.4 a nm²", "abbreviations": {"iPr-amd": "N,N'-diisopropylacetamidinate, C8H17N2"}, "face": "CoSi₂(111)", "about": "Part of a network of reactions for the thermal atomic layer deposition of CoSi2 on itself. The slab was cut from the crystal at rev-vdW-DF2's lattice (a = 5.349 Å), and is 10.7 Å thick, with its lowest 50% of atoms held and Si outermost. In rev-vdW-DF2 it had the lowest surface energy of 18 endings of 9 low-index faces that aren't polar, each in its smallest cell, at chemical potentials midway between those of the film's equilibria with its two neighbouring solids. In rev-vdW-DF2's tests of this slab with Cl, CO and an adatom, a finer k-mesh than the energies' moved an energy of adsorption by up to 0.02 eV (1.6%), a wider cell (where the site was the same) by 0.01 eV (1.2%), and more held layers by 0.09 eV (7.5%), where the percentages are of those energies' mean size.", "method": "Plane-wave PAW DFT in our DFT code. rev-vdW-DF2 made the structures and vibrations, from starts that learned potentials proposed, and r²SCAN+rVV10, optB88-vdW and RPBE are single points on those structures. optB88-vdW is close kin to rev-vdW-DF2, so their agreement shows little. RPBE has no dispersion, so it binds large fragments too weakly, to the slab and to each other. A star marks what is adsorbed. Energies are electronic, with no zero-point energy unless they say so. PET-MAD ran with D3 dispersion. The slab is Co48Si96, with its lowest 72 atoms held, in a cell of 1.49 nm² by 32.5 Å, with a dipole correction. Its k-mesh is 2×2 shifted for structures and 3×3 shifted for energies, which are extrapolated from a Gaussian smearing of 0.2 eV. Each energy had a search for lower electronic states. rev-vdW-DF2's also tested for a magnet, and the other methods have spin only where it found one. In a bond or a structure the slab's atoms are marked (s) and the layer's (l), and z is from the slab's highest atom under the layer alone. Atoms count as bonded within 1.22 times the sum of their covalent radii plus 0.1 Å, and hollows of different stacking aren't told apart. Wavenumbers are with the slab held still, so by the reduced mass the stretch of a bond to one of its atoms is too low, by up to about half where that atom is much the lighter. The layer is held still too, so the stretch of a heavy atom's bond to one of its light atoms can be several times too low. The layer's copies are spectators, and whatever the equation names is added to them. Every structure has that same count, which stay whole on the slab but are arranged anew, and its energy is taken against the layer alone, as its own search arranged it, which needn't be the lowest way. What is added can squeeze the spectators into the rest of a small cell, which can cost more than on a wide face at this coverage. Only a metal atom that is added, bare or in a complex, may bond to spectators, and not if one of its ligands is their like. Any other bond to one counts as another species, and so as another step. Whether such a layer would form, or last at a process's temperature, isn't tested here. Each reactant and product is at its lowest found, in a cell of its own with the whole layer. But Co(iPr-amd)2* was sought by landing the free molecule, so a lower form may lie behind a barrier. A path may pass through such a form, and the values still count from the given one.", "the_layer_alone_in_rev-vdW-DF2": {"copies_by_their_bonds": {"Cl to 1 Co and 1 Si": 7, "Cl to 1 Si": 1}}, "search": "The learned potential PET-MAD began 18 scans and 40 guesses with the bonds half made, tried tops in 112 further arrangements of the spectators, and refined the lowest. A further search put DFT's top on the clean face among the spectators. DFT tried only the lowest few paths, and a lower one may exist. Moves between sites, of the spectators too, are taken to be faster than the step.", "known_errors": ["Against 15 barriers of small molecules on Ru, Rh, Ir and NiAl, derived from measurements (three are those of functionals that match molecular beams, one of them RPBE), the mean absolute error was 0.41 eV (46% of the mean size) in rev-vdW-DF2, 0.50 (55%) in r²SCAN+rVV10, 0.35 (39%) in optB88-vdW and 0.16 (18%) in RPBE. On average rev-vdW-DF2 put the 7 from the gas 0.56 eV (77%) too low, the 5 splittings on the surface 0.29 eV (31%) too low and the 3 recombinations 0.28 eV (22%) too high. In rev-vdW-DF2, 29 differences between them of over 0.2 eV (0.87 on average) were 58% off, and 86% had the right sign. So rev-vdW-DF2 missed our pass mark (0.2 eV and 25%, with differences under 50% off and 85% right in sign). RPBE met it. Trends between faces are barely tested. No measured case had a halogen, a precursor or a large ligand, or was on Mo or a silicide.", "In all 26 whole reactions that were checked against tabulated enthalpies (of metal halides, carbonyls and RuO₄), all four methods put the way from the gaseous precursor to the film too far uphill, by a mean 1.6 to 1.9 eV a molecule (47% to 57% of the mean size). Their spread doesn't show this error, and how it's shared among the steps is unknown.", "That check is of clean faces. Among spectators only two values were checked, water's binding among O on Ru and CO's barrier to burning among O on Rh (with 0.44 of a layer, against the measured 0.5), and the mean absolute error was 0.18 eV (20% of the mean size) in rev-vdW-DF2, 0.33 (37%) in r²SCAN+rVV10, 0.18 (21%) in optB88-vdW and 0.27 (30%) in RPBE. These are too few for a pass.", "A lower arrangement may exist. A fragment that is no step's reactant has seldom had such a start.", "Of 161 random states and tops on covered faces, a search twice as long from another seed found one lower by over 0.1 eV for 29 (18%), by 1.12 eV at most, and only a higher one for 25. It found one for 1 of the 2 that had none.", "In 14 random cases with no spin in the narrower cells, VASP's r²SCAN+rVV10 gave the saddles' heights over their two ends within 0.008 eV of this program's on average (1.0% of their mean size), and 0.04 eV at worst."], "outcome": "The top is a saddle that was converged on DFT's forces, with a negative curvature along its mode. DFT relaxations from its two sides gave the structures before and after it. Those could stop at 0.05 eV/Å, so either may be a shelf and no true minimum.", "top_above_the_reactants_eV": {"covered": {"rev-vdW-DF2": 1.42, "r²SCAN+rVV10": 1.39, "optB88-vdW": 1.55, "RPBE": 2.06, "range": "0.67 eV, 42% of their mean size (0.16 eV without RPBE)"}}, "top_above_the_free_molecule_eV": {"covered": {"rev-vdW-DF2": -0.73, "r²SCAN+rVV10": -0.06, "optB88-vdW": -1.31, "RPBE": 1.58, "range": "2.89 eV, 314% of their mean size (1.25 eV without RPBE)", "signs": "differ, but only by RPBE's"}}, "rates": {"about": "By transition-state theory, at kT/h over the highest in free energy of the top and the two sides, with no tunnelling, diffusion or count of equivalent paths. Where two fragments meet, a constant is per site, and is to be multiplied by both coverages. The adsorbate's atoms vibrate harmonically on a rigid slab, with imaginary modes and those under 50 cm⁻¹ raised to that, which understates the entropy of what is loosely bound. They leave out the layer's own vibrations and the entropy of its arrangements. The products apart have no energy here, so no rise to them is counted.", "°C": [200, 300, 400], "forward": {"rev-vdW-DF2_zero_point_change_to_the_top_eV": -0.16, "rev-vdW-DF2_prefactor_over_the_top_at_300_°C_per_s": "5.5e+11", "log10_rate_constant_per_s": {"rev-vdW-DF2": [-1.6, 0.7, 2.4], "r²SCAN+rVV10": [-1.3, 1.0, 2.6], "optB88-vdW": [-3.0, -0.4, 1.4], "RPBE": [-8.5, -4.9, -2.4], "range": [7.2, 5.9, 5.0], "range_without_RPBE": [1.7, 1.4, 1.2]}}, "from_the_gas": {"about": "Of an ideal gas that is trapped at every collision, and then either leaves or takes this step, on 15 sites a nm². It assumes a free way to where the path begins, which may be a ready hole in the layer, so the real chance may be orders of magnitude lower.", "collisions_per_site_and_s_at_10_Pa": [4400.0, 4000.0, 3700.0], "log10_chance_per_collision_if_the_way_in_is_free": {"rev-vdW-DF2": [0.0, -0.5, -1.4], "r²SCAN+rVV10": [-6.1, -6.3, -6.3], "optB88-vdW": [0.0, 0.0, 0.0], "RPBE": [-23.6, -20.7, -18.6], "range": [23.6, 20.7, 18.6], "range_without_RPBE": [6.1, 6.3, 6.3]}}}, "in_rev-vdW-DF2": {"apart": {"Co(iPr-amd)2*": "it lies clear of the slab"}, "along_the_path": {"before": {"eV_against_the_top_on_the_structures_mesh": -1.28, "parting_C2–H3_Å": 1.1, "bonded": "it lies clear of the slab"}, "top": {"eV_against_the_top_on_the_structures_mesh": 0.0, "parting_C2–H3_Å": 1.59, "bonded": "H to 1 Si"}, "after": {"eV_against_the_top_on_the_structures_mesh": -1.47, "parting_C2–H3_Å": 2.93, "bonded": "C to 1 Si; H to 1 Co and 1 Si"}}, "at_the_top": {"bonds_to_the_slab_Å": {"H3–Si(s)": [1.72]}, "own_bonds_Å": {"Co1–C6": 2.35, "C2–C6": 1.45, "Co1–N7": 1.91, "C6–N7": 1.36, "N7–C8": 1.46, "C8–C10": 1.52, "C8–C14": 1.53, "Co1–N18": 1.88, "C6–N18": 1.34, "N18–C19": 1.46, "C19–C21": 1.53, "C19–C25": 1.52, "Co1–C33": 2.35, "C29–C33": 1.5, "Co1–N34": 1.9, "C33–N34": 1.34, "N34–C35": 1.46, "C35–C37": 1.53, "C35–C41": 1.53, "Co1–N45": 1.91, "C33–N45": 1.34, "N45–C46": 1.47, "C46–C48": 1.53, "C46–C52": 1.54}, "bader_charge_e": 0.16, "bader_charges_e": {"Co1": 1.06, "C2": -0.19, "C6": 0.94, "N7": -1.07, "C8": 0.37, "C10": 0.02, "C14": 0.02, "N18": -1.1, "C19": 0.37, "C21": 0.02, "C25": 0.02, "C29": 0.01, "C33": 1.0, "N34": -1.12, "C35": 0.39, "C37": 0.03, "C41": 0.02, "N45": -1.1, "C46": 0.36, "C48": 0.03, "C52": 0.01}, "work_function_eV": {"the_layer_alone": 5.09, "with_it": 4.22}, "moment_of_the_cell_μB": 1.56, "wavenumbers_cm-1": "1284i 35 46 48 52 53 59 66 70 74 77 91 102 111 120 122 133 142 152 165 174 181 188 202 221 224 227 236 237 238 246 253 270 276 282 299 311 328 359 388 394 400 408 416 419 446 456 474 500 526 537 539 593 620 667 680 779 800 819 844 856 867 883 896 900 900 904 905 920 922 923 933 937 965 985 1005 1039 1058 1064 1098 1105 1110 1111 1119 1123 1132 1147 1151 1165 1179 1196 1279 1292 1302 1312 1320 1323 1325 1331 1337 1342 1343 1343 1345 1350 1361 1364 1364 1367 1373 1400 1406 1423 1425 1426 1428 1430 1432 1435 1435 1437 1439 1442 1444 1445 1451 1453 1455 1458 1460 1471 1497 2858 2906 2933 2937 2937 2946 2946 2949 2950 2958 2964 2975 2985 3001 3003 3004 3009 3010 3011 3013 3014 3014 3015 3017 3020 3020 3026 3027 3037 3041 3050 3069 3095", "to_the_nearest_spectators_Å": ["H13–Cl(l) 2.62", "H4–Cl(l) 2.68", "H26–Cl(l) 2.84"]}}, "notes": ["Each method takes the free molecule at its own lowest spin, with 1 unpaired electron in rev-vdW-DF2, but 3 in r²SCAN+rVV10 and 3 in RPBE. On the surface they all began from rev-vdW-DF2's spin, so one that favours another may bind it too weakly, by up to several tenths of an eV.", "Co(iPr-amd)2* is bound differently on the clean face (Co to 1 Co and 1 Si; N to 1 Si (×2)), so the two faces' values are of unlike states.", "The two faces' tops are bound in unlike ways, so their difference includes a change of path."], "doubts": ["Some of these results are doubtful; see the notes after them."], "notes_on_the_results": {"doubts": ["Co(iPr-amd)2* has no bond to the surface, but a Bader charge of +0.55 e in rev-vdW-DF2. The energy of such a transfer of charge depends on the cell's area, and these functionals tend to overstate it."]}, "run_times": ["a search for a fragment's layers with the learned potential PET-MAD (168 atoms): 7,749 s on 16 vCPUs (AMD EPYC).", "anneals by molecular dynamics, and relaxations with a learned potential, and not DFT (152 atoms): 114 s on one shared H100.", "relaxations with a learned potential, and not DFT (152 atoms): 2 s on one shared H100.", "rev-vdW-DF2 relaxation of a slab in our DFT code, 4 runs (152 atoms): 108 to 217 s each on 16 vCPUs (AMD EPYC, Intel Xeon).", "rev-vdW-DF2 single point on a slab in our DFT code, with a search for lower electronic states, 3 runs (152 atoms): 64 to 1,199 s each on 16 vCPUs (AMD EPYC, Intel Xeon).", "a search for a fragment's poses with the learned potential PET-MAD (199 atoms): 2,814 s on 16 vCPUs (AMD EPYC).", "a search for a step's saddles with the learned potential PET-MAD, 3 runs (199 to 207 atoms): 4,053 to 5,717 s each on 16 vCPUs (AMD EPYC).", "a search for a fragment's poses among spectators with the learned potential PET-MAD (207 atoms): 1,291 s on 16 vCPUs (AMD EPYC).", "rev-vdW-DF2 search for a saddle and its ends in our DFT code, with the learned potential PET-MAD choosing the steps, 2 runs (207 atoms): 3,454 to 6,602 s each on 16 vCPUs (AMD EPYC, Intel Xeon).", "r²SCAN+rVV10 single point on a slab in our DFT code, with a search for lower electronic states (152 atoms): 418 s on 16 vCPUs (AMD EPYC).", "optB88-vdW single point on a slab in our DFT code, with a search for lower electronic states (152 atoms): 128 s on 16 vCPUs (AMD EPYC).", "RPBE single point on a slab in our DFT code, with a search for lower electronic states (152 atoms): 98 s on 16 vCPUs (AMD EPYC).", "rev-vdW-DF2 single point on a slab in our DFT code, with a search for lower electronic states (207 atoms): 882 s on 32 vCPUs (Intel Xeon).", "r²SCAN+rVV10 single point on a slab in our DFT code, with a search for lower electronic states (207 atoms): 907 s on 32 vCPUs (Intel Xeon).", "optB88-vdW single point on a slab in our DFT code, with a search for lower electronic states (207 atoms): 649 s on 32 vCPUs (Intel Xeon).", "RPBE single point on a slab in our DFT code, with a search for lower electronic states (207 atoms): 354 s on 32 vCPUs (AMD EPYC).", "rev-vdW-DF2 force constants of an adsorbate by finite differences in our DFT code, 10 runs (207 atoms): 2,607 to 6,359 s each on 16 vCPUs (AMD EPYC, Intel Xeon)."]}